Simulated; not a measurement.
{"formula": "NaCdSb", "space_group": "Pnma", "property": "surface energy and band edges", "of": {"face": "(1 0 1)", "termination": "NaSb, with Na at 0.16 Å beneath it as cut"}, "method": {"name": "r²SCAN+rVV10 on a slab, with HSE06 for the band edges that are marked so", "program": "dft", "known_error": "In our tests on ten faces, ionisation energies were on average 0.4 eV off in HSE06 and 0.8 in r²SCAN, and up to 1.1 and 1.7 too low (MgO), and seven faces' affinities 0.3 and 0.4 eV off on average, and up to 0.9 and 1.2; the surface energy is untested."}, "notes": ["The slab is bare and stoichiometric. A learned potential (PET-OMat) chose its cut and starting positions, from which r²SCAN+rVV10 relaxed it, with its middle held. A reconstruction may have been missed.", "The remaining notes are on the crystal's structure and ground state.", "A real form can lie above another if it is made at high pressure or temperature. DFT can also misrank two forms, as r²SCAN puts rutile above anatase, and hcp Co above bcc.", "The ground state's two gaps alone don't show whether spin–orbit coupling has inverted the bands.", "With spin–orbit coupling a gap in r²SCAN+rVV10 is usually too narrow, unless the bands are inverted, so it needn't be nearer the real one than the gap without."], "caution": "Some of these results are doubtful; see the notes after them.", "structure": {"cell": {"a": 7.922, "b": 4.71, "c": 8.49}, "sites": [["Na", "4c", 0.0148, 0.25, 0.1806], ["Cd", "4c", 0.1495, 0.25, 0.5761], ["Sb", "4c", 0.2747, 0.25, 0.8943]], "relaxed_in": "r²SCAN+rVV10", "starting_structure": "a calculated one from the Materials Project", "slab": {"atoms": 36, "thickness_A": 17.4, "surface_cell": {"a": 4.71, "b": 11.61, "gamma": 90.0}}}, "values": {"surface_energy_J_per_m2": 0.52, "ionisation_energy_eV": 3.62, "electron_affinity_eV": 3.22, "ionisation_energy_hse06_eV": 3.69, "electron_affinity_hse06_eV": 3.06, "gap_at_face_eV": 0.4, "tensile_surface_stress_averaged_over_directions_N_per_m": 0.3, "outer_atoms_move_out_from_slab_middle_A": {"Sb": 0.19, "Na": 0.23}}, "ground_state": {"method": "r²SCAN+rVV10", "program": "dft", "energy_above_hull_meV_per_atom": 10, "magnetic_order": "none"}, "notes_on_the_results": {"notes": ["The cut breaks 11.0 Na–Sb (3.19 to 3.35 Å) and 3.7 Cd–Sb (2.88 Å) bonds per nm², besides 11.0 Na–Cd (3.62 to 3.66 Å) and 7.3 Na–Na (3.87 Å) contacts, for the two new faces together.", "The values leave out spin–orbit coupling, which takes the crystal's gap from 0.40 to 0.22 eV, and can move both band edges. If it inverts the bands, the real face may have states that cross the gap.", "The remaining notes are on the crystal's structure and ground state.", "The crystal lies 10 meV per atom above another structure of this formula, one from our own calculations in space group P6_3mc.", "In r²SCAN+rVV10, a gap as narrow as this crystal's is often half the real one, or less."]}, "run_times": {"this_property": ["The learned potential PET-OMat, first guess at the structure, which DFT may not use (12 atoms): 9 s on 4 vCPUs (AMD EPYC).", "The learned potential PET-OMat, screening and relaxations of candidate slabs, 3 runs (at most 128 atoms): from 40 s (1 face) to 4.3 min (13 faces) on 16 vCPUs (AMD EPYC), summing to 6.0 min.", "r²SCAN+rVV10 relaxation in a fixed cell, 8 runs (cell with vacuum): from 18 s (36 atoms, 15 k-points, 2 steps) to 36 s (36 atoms, 15 k-points, 5 steps) on 16 vCPUs (AMD EPYC), summing to 3.4 min.", "r²SCAN+rVV10 single point, 8 runs (cell with vacuum): from 15 s (24 atoms, 24 k-points) to 35 s (36 atoms, 24 k-points) on 16 vCPUs (AMD EPYC), summing to 3.2 min.", "r²SCAN+rVV10 single point, 7 runs: from 10 s (12 atoms, 108 k-points) to 39 s (24 atoms, 12 k-points, cell with vacuum) on 4 vCPUs (AMD EPYC), summing to 2.6 min.", "r²SCAN+rVV10 single point with band energies, 4 runs (36 atoms, cell with vacuum): from 45 s to 68 s (both of those: 24 k-points, bands at 22 k-points) on 16 vCPUs (AMD EPYC), summing to 3.6 min.", "r²SCAN+rVV10 single point with band energies, 2 runs (12 atoms, bands at 1 k-point): 9 s (54 k-points) and 12 s (72 k-points) on 4 vCPUs (AMD EPYC).", "HSE06 single point with band energies (12 atoms, 54 k-points, bands at 2 k-points): 24 s on 16 vCPUs (AMD EPYC).", "HSE06 single point, 4 runs (24 atoms, cell with vacuum): from 47 s (8 k-points) to 68 s (12 k-points) on 16 vCPUs (AMD EPYC), summing to 4.0 min.", "Together these used 5.7 vCPU-hours.", "These runs were for 4 cuts of its faces together."]}}